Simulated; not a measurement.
{"formula": "MnMoF6", "space_group": "P-1", "property": "band gap", "method": {"name": "HSE06, without phonons or spin–orbit coupling", "program": "our DFT code", "known_error": "In our tests on 44 magnetic insulators of 3d metals, HSE06 missed the measured gap, mostly an edge of absorption, by 0.7 eV on average, and was usually too wide."}, "notes": ["Those differ slightly, which adds to the error of any difference between the runs, and can by itself fail a check.", "Whether the gap is direct is judged in the zone of the magnetic cell, which is twice as large as the crystal's primitive cell and folds its bands.", "An atomic sphere holds only a third to three quarters of a 4d or 5d ion's spin.", "The remaining notes are on the crystal's structure and ground state.", "The gap in r²SCAN+U may be too narrow, but a U on Mo or W can also open a gap in a crystal that is really a metal.", "r²SCAN+U can choose the wrong magnetic order, or give one to a crystal that really has none.", "With a U, an order of the d orbitals can distort a crystal far more than it really does."], "caution": "The crystal's structure or ground state is in some doubt; see the notes after the results.", "structure": {"cell": {"a": 5.189, "b": 5.231, "c": 5.658, "alpha": 62.96, "beta": 62.72, "gamma": 60.74}, "sites": [["Mn", "1a", 0, 0, 0], ["Mo", "1h", 0.5, 0.5, 0.5], ["F", "2i", 0.1377, 0.7321, 0.7412], ["F", "2i", 0.2565, 0.614, 0.2659], ["F", "2i", 0.3822, 0.1266, 0.7461]], "relaxed_in": "r²SCAN+U (U = 1.7 eV on Mn and 2.7 eV on Mo)", "starting_structure": "a calculated one from the Open Quantum Materials Database"}, "values": {"band_gap_eV": 2.28, "gap_type": "indirect", "least_direct_gap_eV": 2.35, "sizes_of_the_largest_moments_within_atomic_spheres_μB": {"Mn": 4.22, "Mo": 1.1}}, "ground_state": {"method": "r²SCAN+U", "program": "our DFT code", "energy_above_hull_meV_per_atom": 0, "band_gap_eV": 1.8, "magnetic_order": "antiferromagnetic", "kind_of_order_is_decided_in_this_method": false}, "repeats": [{"of": "a hybrid functional", "report": ["VASP repeated HSE06 on the ground state's structure, at the same band edges, and found a gap of 2.29 eV. It ran on a coarse k-mesh. Its gap is corrected by the change in our DFT code's from that mesh to a finer one, which is under 0.01 eV and is included in that figure.", "Moments in HSE06: Mn 4.23 (4.21 before), Mo 1.10 (1.10 before) μB, with a net moment of 0.00 μB per formula unit."], "run_times": {"this_calculation": ["Our DFT code, HSE06 single point with band energies (16 atoms, 8 k-points, bands at 3 k-points, spin-polarised): 26 s on 16 vCPUs (AMD EPYC)."]}}], "notes_on_the_results": {"notes": ["The remaining notes are on the crystal's structure and ground state.", "The crystal's relaxation began in space group Fm-3m with 8 atoms in the primitive cell, and didn't keep that symmetry.", "The magnetic order is undecided, since the order that was lowest in rougher runs has no final run on this structure.", "The pattern of the opposed spins is in doubt, since the order that was lowest in rougher runs seems to lack a change of structure by which the ground state gained."]}, "run_times": {"this_property": ["Our DFT code, HSE06 single point with band energies (16 atoms, 32 k-points, bands at 1 k-point, spin-polarised): 43 s on 16 vCPUs (AMD EPYC).", "Our DFT code, PBEsol+U single point, 2 runs (16 atoms, 12 k-points, spin-polarised): 8 to 10 s each on 4 vCPUs (AMD EPYC).", "Our DFT code, PBEsol+U search for the lowest filling of the orbitals (16 atoms, 12 k-points, spin-polarised, light settings): 40 s on 4 vCPUs (AMD EPYC).", "Our DFT code, HSE06 single point with band energies (16 atoms, 32 k-points, bands at 1 k-point, spin-polarised): 3.6 min on 16 vCPUs (AMD EPYC).", "Together these used 74 vCPU-minutes."]}}